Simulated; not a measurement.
{"formula": "Tl2CeF6", "space_group": "Immm", "property": "band gap under pressure", "method": {"name": "r²SCAN, from cells of slightly less and more volume with the shape and atoms relaxed, at 0 K", "program": "dft", "known_error": "In our tests of r²SCAN on nine mostly stiff crystals without moments, the gap's dE/d ln V was on average 1.0 eV from the measured one and its dE/dP 7 meV per GPa, though a soft crystal's error per GPa can be many times that."}, "notes": ["The slopes leave out spin–orbit coupling, which can change them.", "The remaining notes are on the crystal's structure and ground state.", "Without spin–orbit coupling, the gap in r²SCAN of a halide of Tl or Pb is typically about 10% too narrow."], "values": {"gap_slope_with_pressure_meV_per_GPa": -92.6, "gap_slope_with_log_volume_eV": 3.96, "least_direct_gap_slope_with_log_volume_eV": 3.95, "hydrostatic_bulk_modulus_GPa": 42.7}, "structure": {"cell": {"a": 4.076, "b": 6.4, "c": 12.815}, "sites": [["Tl", "4i", 0, 0, 0.3324], ["Ce", "2a", 0, 0, 0], ["F", "4h", 0, 0.307, 0.5], ["F", "8l", 0, 0.2113, 0.1359]], "relaxed_in": "r²SCAN", "starting_structure": "a calculated one, made by putting other elements into a structure from the Materials Project or the Crystallography Open Database and relaxing it with the learned potential PET-OMat"}, "ground_state": {"method": "r²SCAN", "program": "dft", "energy_above_hull_meV_per_atom": 0, "band_gap_eV": 1.53, "band_gap_with_spin_orbit_eV": 1.45, "magnetic_order": "none"}, "notes_on_the_results": {"notes": ["With 2% less and more volume (steps of 0.02 in ln V), and the shape and atoms relaxed, the pressure changes by +0.91 and −0.80 GPa, which is a bulk modulus of 42.7 GPa. Each 1% of volume changes a by 0.28%, b by 0.16% and c by 0.56%.", "The r²SCAN gap changes by −78 meV when squeezed and by +80 meV when stretched, so dE/d ln V is 3.96 eV and dE/dP is −92.6 meV per GPa.", "The gap stays direct, so the least direct gap has nearly the same slope."]}, "run_times": {"this_property": ["r²SCAN relaxation in a fixed cell, 8 runs (9 atoms, 243 k-points): from 5 s (1 step) to 22 s (5 steps) on 16 vCPUs (Intel Xeon), summing to 1.9 min.", "r²SCAN single point with band energies, 3 runs (9 atoms): from 7 s (48 k-points, bands at 48 k-points) to 9 s (72 k-points, bands at 60 k-points) on 4 vCPUs (Intel Xeon), summing to 25 s.", "Together these used 32 vCPU-minutes."]}}